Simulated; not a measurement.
{"formula": "La2NiIr3Al4", "space_group": "P-4m2", "property": "Mössbauer parameters", "of": {"nucleus": "193Ir"}, "method": {"name": "r²SCAN", "program": "dft", "known_error": "These runs use's own PAW data, which differ from the ground state's."}, "notes": ["Spin–orbit coupling is left out, which can move the gradients at and beside Ir. In our tests it moved some heavy elements' by next to nothing, and Bi's in Bi₂Se₃ by over half."], "values": {"sites": {"Ir1": {"isomer_shift_mm_per_s": 1.09, "quadrupole_splitting_mm_per_s": 2.19, "Vzz_1e21_V_per_m2": 14.2, "asymmetry": 0, "Vzz_axis": "along c"}, "Ir2": {"isomer_shift_mm_per_s": 1.72, "quadrupole_splitting_mm_per_s": -2.5, "Vzz_1e21_V_per_m2": -16.2, "asymmetry": 0.03, "Vzz_axis": "along c (towards a neighbouring Al)"}}, "mean_isomer_shift_mm_per_s": 1.51}, "structure": {"cell": {"a": 4.221, "c": 10.437}, "sites": [["La", "2g", 0, 0.5, 0.2438], ["Ni", "1a", 0, 0, 0], ["Ir", "1b", 0.5, 0.5, 0], ["Ir", "2g", 0, 0.5, 0.6358], ["Al", "1c", 0.5, 0.5, 0.5], ["Al", "1d", 0, 0, 0.5], ["Al", "2g", 0, 0.5, 0.8829]], "relaxed_in": "r²SCAN", "starting_structure": "a calculated one from the Alexandria database"}, "ground_state": {"method": "r²SCAN", "program": "dft", "energy_above_hull_meV_per_atom": 34, "magnetic_order": "none"}, "notes_on_the_results": {"notes": ["The parameters are for atoms at rest. Velocities are for the γ ray of 73 keV. The splitting has the sign of eQVzz, for the ground level's tabulated quadrupole moment Q of +751 mb (Stone, IAEA, INDC(NDS)-0833, 2021). A site's number counts its element's sites in the structure's order.", "By Löwdin's projections in the DFT code, Ir1's d orbitals hold 8.20 electrons, and dxy + dx²−y² − (dxz + dyz)/2 − dz² is −0.12, with z along the axis of Vzz; Ir2's d orbitals hold 8.25 electrons, and dxy + dx²−y² − (dxz + dyz)/2 − dz² is +0.03, with z along the axis of Vzz. These counts move charge from anions to cations, so they compare only between sites with like neighbours, and to about 0.03 electron. A positive imbalance makes Vzz more positive, but uneven p orbitals, which aren't counted, often outweigh it.", "The isomer shift is against Ir metal, from the density at the nucleus by a straight line that is fitted to the measured shifts of 7 sites. So few sites make the known error itself unsure, and five of them are complex ions, which we calculated in salts of our own choice."]}, "run_times": {"this_property": ["r²SCAN single point with electric field gradients (10 atoms, 2,250 k-points): 1.9 min on 4 vCPUs (Intel Xeon).", "r²SCAN single point with electric field gradients on a coarser k-mesh as a check (10 atoms, 968 k-points): 83 s on 4 vCPUs (Intel Xeon).", "r²SCAN single point (10 atoms, 486 k-points): 27 s on 4 vCPUs (AMD EPYC).", "Together these used 15 vCPU-minutes."]}}